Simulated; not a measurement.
{"formula": "Zr3CrMn8", "space_group": "P1", "property": "relaxed structure and formation energy", "method": {"name": "r²SCAN", "program": "dft", "known_error": "On magnetic metals in our tests, it missed measured formation enthalpies by 0.08 eV per atom and volumes by 2% on average. Its competing phases and elements may have used any of our builds. Put on one zero, their energies agreed within 0.13 meV per atom in nine of ten, but about one magnetic run in fifty ended in another state."}, "notes": ["A learned potential took the relaxation's first steps, and DFT finished it. No distortion of lower symmetry was looked for, except any that an order of spins or orbitals brings, so the crystal may be unstable against one.", "The hull is built from a list of measured and predicted phases of these elements, in the same method. Most of those were relaxed by a learned potential and then loosely by DFT, which in a few left the potential's cell as it was.", "In our tests the cohesive energies of 22 transition metals missed by 0.4 eV per atom on average, and a compound carries its elements' errors in proportion.", "The states at the Fermi level are averaged over about 0.1 eV.", "A label such as Zr1 counts that element's sites, in the structure's order.", "Our list of phases has no other structure of this formula, so none was compared.", "r²SCAN puts the magnetic metals Cr, Fe and Co too low in energy beside many of their compounds, so one that has been made can seem unstable, most of all where that element is among its competing phases. In our tests, the formation energies of CoSb, Co₂P, Zr₂Co, HfCo₂, FeGe, FeSi and Cr₃Si lay about 0.1 to 0.2 eV per atom above measured ones, but those of Pt's alloys with Cr or Fe (CrPt₃, FePt, FePt₃ and Fe₃Pt) lay about as far below.", "r²SCAN can give a metal moments that are too large, or that the real one lacks, and can choose the wrong order.", "r²SCAN's large moments on Mn made several metals' volumes over 5% too large in our tests."], "caution": "Some of these results are doubtful; see the notes after them.", "structure": {"cell": {"a": 5.105, "b": 5.184, "c": 8.918, "alpha": 73.41, "beta": 73.48, "gamma": 60.54}, "sites": [["Zr", "1a", 0, 0, 0], ["Zr", "1a", 0.1316, 0.1234, 0.6238], ["Zr", "1a", 0.6216, 0.6283, 0.1356], ["Cr", "1a", 0.5038, 0.496, 0.507], ["Mn", "1a", 0.0707, 0.5764, 0.3211], ["Mn", "1a", 0.0805, 0.0787, 0.3164], ["Mn", "1a", 0.0928, 0.5472, 0.8144], ["Mn", "1a", 0.3106, 0.3163, 0.066], ["Mn", "1a", 0.577, 0.0791, 0.3233], ["Mn", "1a", 0.5807, 0.054, 0.8121], ["Mn", "1a", 0.5884, 0.5541, 0.8066], ["Mn", "1a", 0.8218, 0.8121, 0.565]], "relaxed_in": "r²SCAN", "before_relaxation": {"source": "a calculated one from the Alexandria database", "space_group": "R3m", "cell": {"a": 4.897, "c": 23.933}, "sites": [["Zr", "3a", 0, 0, 0], ["Zr", "3a", 0, 0, 0.1276], ["Zr", "3a", 0, 0, 0.5062], ["Cr", "3a", 0, 0, 0.6288], ["Mn", "3a", 0, 0, 0.3146], ["Mn", "3a", 0, 0, 0.8148], ["Mn", "9b", 0.1655, 0.8345, 0.9005], ["Mn", "9b", 0.1675, 0.8325, 0.3961]]}}, "values": {"formation_energy_eV_per_atom": -0.047, "energy_above_hull_meV_per_atom": 81, "cohesive_energy_eV_per_atom": 3.91, "band_gap_eV": 0.0, "states_at_fermi_level_per_eV_per_atom": 0.68, "unenhanced_sommerfeld_coefficient_mJ_per_K2_per_mol_of_atoms": 1.59, "density_g_per_cm3": 6.55, "volume_Å3_per_atom": 16.17, "magnetic_order": "ferrimagnetic", "kind_of_order_is_decided_in_this_method": false, "net_moment_μB_per_formula_unit": 2.06, "dimensions_of_bonding": 3, "is_polar": true, "nearest_neighbours_Å": {"Mn–Mn": 2.5, "Cr–Mn": 2.89, "Zr–Mn": 2.91}, "neighbours": {"Zr1": "12 Mn at 2.94 to 3.14 Å and 4 Zr at 3.15 to 3.25 Å", "Zr2": "12 Mn at 2.91 to 3.07 Å, 3 Cr (2 at 3.12 and 1 at 3.16 Å) and 1 Zr at 3.17 Å", "Zr3": "12 Mn at 2.93 to 3.15 Å, 1 Cr at 3.13 Å and 3 Zr (1 at 3.15, 1 at 3.18 and 1 at 3.25 Å)", "Cr": "12 Mn at 2.89 to 3.15 Å and 4 Zr (2 at 3.12, 1 at 3.13 and 1 at 3.16 Å)", "Mn1, Mn2 and Mn5": "6 Mn at 2.50 to 2.67 Å, 4 Zr at 2.91 to 3.13 Å and 2 Cr at 2.89 to 3.15 Å [icosahedron]", "Mn3, Mn6 and Mn7": "6 Mn at 2.51 to 2.67 Å, 1 Cr at 2.93 to 2.99 Å and 5 Zr at 2.94 to 3.15 Å [icosahedron]", "Mn4": "6 Mn at 2.50 to 2.67 Å and 6 Zr at 3.02 to 3.06 Å [icosahedron]", "Mn8": "6 Mn at 2.50 to 2.64 Å, 3 Zr (1 at 2.97, 1 at 3.02 and 1 at 3.06 Å) and 3 Cr (1 at 2.99, 1 at 3.03 and 1 at 3.04 Å) [icosahedron]"}, "lowest_mixture_of_other_formulas": [{"formula": "ZrMn2", "space_group": "P6_3/mmc", "share_of_atoms": 0.75, "formation_energy_eV_per_atom": -0.171, "structure_is_from": "the Materials Project"}, {"formula": "Mn", "share_of_atoms": 0.167}, {"formula": "Cr", "share_of_atoms": 0.083}], "energy_above_that_mixture_meV_per_atom": 81}, "notes_on_the_results": {"notes": ["The crystal's relaxation began in space group R3m with 12 atoms in the primitive cell, and didn't keep that symmetry.", "The formation energy is relative to ω-Zr (lower in r²SCAN than its usual form), antiferromagnetic bcc Cr and antiferromagnetic δ-Mn (lower in r²SCAN than its usual form).", "The magnetic order is undecided, since the lowest states are too close to rank with confidence.", "Against the structure on which the magnetic orders were first compared, the lowest one's relaxation strains the crystal by up to 2.2% and shifts atoms by up to 0.12 Å."]}, "run_times": {"relaxation_and_ground_state": ["The learned potential PET-OMat, first guess at the structure, which DFT may not use (12 atoms): 10 s on 4 vCPUs (AMD EPYC).", "r²SCAN single point (12 atoms, 64 k-points, spin-polarised): 6.1 min on 4 vCPUs (Intel Xeon).", "r²SCAN relaxation, 10 runs (spin-polarised): from 32 s (12 atoms, 196 k-points, 3 steps) to 2.5 min (12 atoms, 196 k-points, 6 steps) on 16 vCPUs (Intel Xeon), summing to 14 min.", "r²SCAN single point, 15 runs (12 atoms, 256 k-points, spin-polarised, light settings): 55 to 67 s each on 4 vCPUs (Intel Xeon), summing to 16 min.", "r²SCAN single point, 73 runs (spin-polarised): from 11 s (24 atoms, 128 k-points, light settings) to 2.5 min (12 atoms, 500 k-points) on 16 vCPUs, summing to 53 min.", "r²SCAN single point with band energies, 2 runs (12 atoms, 500 k-points, spin-polarised): 2.9 min (bands at 297 k-points) and 3.3 min (bands at 298 k-points) on 16 vCPUs (Intel Xeon).", "Together these used 21 vCPU-hours."]}}